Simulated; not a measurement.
{"formula": "K2NiFe(CN)6", "space_group": "Fm-3m", "property": "refractive index and optical absorption", "method": {"name": "r²SCAN by independent particles, moved to HSE06's gap, without excitons, local fields, phonons or spin–orbit coupling", "program": "dft"}, "notes": ["In a magnet one shift for all transitions is crude, and those within an ion's own shell, which colour many such crystals, are missing.", "HSE06 can open a false gap in a magnetic chalcogenide, pnictide or intermetallic compound of V, Cr, Fe, Co or Ni that is really a metal, or make a real gap far too wide: in one of our tests three times the measured one.", "The onsets share the error of HSE06's gap. In our tests on 44 magnetic insulators of 3d metals, HSE06 missed the measured gap, mostly an edge of absorption, by 0.7 eV on average, and was usually too wide.", "The remaining notes are on the crystal's structure and ground state.", "r²SCAN can choose the wrong magnetic order, or give one to a crystal that really has none."], "caution": "Some of these results are doubtful; see the notes after them.", "structure": {"cell": {"a": 10.159}, "sites": [["K", "8c", 0.25, 0.25, 0.25], ["Ni", "4a", 0, 0, 0], ["Fe", "4b", 0.5, 0.5, 0.5], ["C", "24e", 0.3156, 0, 0], ["N", "24e", 0.2007, 0, 0]], "relaxed_in": "r²SCAN", "starting_structure": "a calculated one from the Materials Project"}, "values": {"refractive_index_at_long_wavelengths": 1.7, "electronic_permittivity": 2.89, "refractive_index_at_589_nm": 1.72, "abbe_number": 44, "onset_of_direct_absorption_at_1_per_μm_eV": 6.93, "onset_above_band_gap_eV": 1.82, "onset_of_direct_absorption_at_10_per_μm_eV": 7.15, "direct_absorption_at_589_nm_per_μm": 0, "efficiency_of_an_ideal_solar_cell_0.5_μm_thick_by_direct_absorption_percent": 0.0}, "ground_state": {"method": "r²SCAN", "program": "dft", "energy_above_hull_meV_per_atom": 87, "magnetic_order": "ferromagnetic", "kind_of_order_is_decided_in_this_method": false}, "notes_on_the_results": {"notes": ["The shift to HSE06's gap, of 2.10 eV, is probably set by d or f levels. It would then be false for the other transitions, and this spectrum far from the real one.", "Every transition is moved up by 2.10 eV, which makes the least direct gap 5.27 eV, as in HSE06. The band gap in HSE06 is 5.11 eV, and without a phonon or the flip of a spin nothing is absorbed between the two.", "The transition across r²SCAN's least direct gap, at Γ, is forbidden or nearly so: its Kane energy 2|p|²/m is under 0.01 eV. The first transition at that point whose mean Kane energy is 1 eV or more lies 2.14 eV higher.", "Direct absorption that is under 1 per μm, but can still matter in a thick piece, begins at the least direct gap of 5.27 eV.", "Up to 12 eV, the mean ε₂, smoothed, has peaks of 7.0 at 7.8 eV, 4.5 at 8.3 eV and 5.2 at 10.4 eV.", "If this gap lies between the filled and the empty d levels of Fe, HSE06 may overstate it, since in pyrite it sets such levels over 1 eV farther apart than GW does (Zhang and Jiang, 2021, Front. Chem. 9, 747972). The onsets would then be too high, and the index too low.", "The remaining notes are on the crystal's structure and ground state.", "The magnetic order is undecided, since the lowest states are too close to rank with confidence. The spins lie 7.2 Å or more apart and hardly couple, so they would be paramagnetic at all but the lowest temperatures.", "The gap depends on the order: in r²SCAN and on the same k-points, another state, with opposed spins and no net moment, has a gap that is 0.09 eV wider.", "Without a U, the gap in r²SCAN of a compound with moments on an open d shell can be several times too narrow."], "on_the_method": {"known_error": "In our test on pyrite, in which so large a shift was set by d levels, this method put the edge of absorption over 1 eV too high."}}, "run_times": {"this_property": ["HSE06 single point with band energies (16 atoms, 3×3×3 k-mesh, bands at 3 k-points, spin-polarised): 41 s on 16 vCPUs (AMD EPYC).", "r²SCAN single point with independent-particle optics, 2 runs (16 atoms, 6×6×6 k-mesh, spin-polarised): 34 s (1 k-point for the optics, 37 empty bands) and 4.6 min (64 empty bands) on 4 vCPUs (AMD EPYC).", "Together these used 32 vCPU-minutes."]}}